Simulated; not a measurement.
{"formula": "LaBi4Fe5O15", "space_group": "P1", "property": "magnetic ground state among collinear orders", "method": {"name": "r²SCAN+U (U = 2.5 eV on Fe)", "program": "dft", "known_error": "On oxides and halides with a U in our tests, it told rightly whether a magnet has a net moment or is an antiferromagnet in 158 of 184, missed measured ordered moments by 0.3 μB on average, and gave an order to 10 of 11 that really have none. Its competing phases and elements may have used any of our builds. Put on one zero, their energies agreed within 0.13 meV per atom in nine of ten, but about one magnetic run in fifty ended in another state."}, "notes": ["The moments are spins alone, and a site's is that within a sphere whose radius is about 0.4 of its atom's shortest bond.", "A label such as Fe1 counts that element's sites, in the structure's order.", "The values with spin–orbit coupling rest on a further run, with no atom moved and the spins started along c. All the others leave it out.", "In our tests on oxides, the gap in r²SCAN with a U missed measured ones by 0.5 eV on average, and was about as often too wide as too narrow."], "caution": "Some of these results are doubtful; see the notes after them.", "values": {"magnetic_order": "ferrimagnetic", "kind_of_order_is_decided_in_this_method": true, "net_moment_μB_per_formula_unit": 0.0, "site_moments_μB": {"Fe1": 3.86, "Fe2": -3.89, "Fe3": 3.89, "Fe4": -3.92, "Fe5": 3.88, "Fe6": -3.89, "Fe7": 3.87, "Fe8": -3.91, "Fe9": 3.89, "Fe10": -3.88, "O1": 0.04, "O2": -0.03, "O3": 0.05, "O5": -0.03, "O6": -0.06, "O7": 0.05, "O8": -0.05, "O9": 0.04, "O10": 0.06, "O11": -0.04, "O12": -0.06, "O13": 0.04, "O14": -0.05, "O15": 0.04, "O16": 0.04, "O19": 0.04, "O20": -0.03, "O21": 0.04, "O22": 0.04, "O23": -0.06, "O24": -0.06, "O25": 0.04, "O26": -0.05, "O27": 0.06, "O28": 0.04, "O29": -0.05}, "with_spin_orbit": {"sizes_of_spin_moments_μB": {"Fe": 3.89}}, "without_it_on_the_same_k_points": {"sizes_of_spin_moments_μB": {"Fe": 3.89}}, "list_of_orders": [{"order": "the ground state's order (spins opposed in all of the Fe5–Fe8 pairs at 3.89 Å, all of the Fe1–Fe8 pairs at 3.92 Å, all of the Fe4–Fe7 pairs at 3.92 Å, all of the Fe2–Fe5 pairs at 3.96 Å, all of the Fe3–Fe6 pairs at 3.97 Å, all of the Fe10–Fe3 pairs at 3.97 Å, all of the Fe6–Fe9 pairs at 3.98 Å and all of the Fe10–Fe7 pairs at 3.98 Å)", "energy_meV_per_magnetic_atom": -211}, {"order": "spins opposed in all of the Fe5–Fe8 pairs at 3.89 Å, all of the Fe1–Fe8 pairs at 3.92 Å, all of the Fe4–Fe7 pairs at 3.92 Å, all of the Fe2–Fe5 pairs at 3.96 Å, all of the Fe3–Fe6 pairs at 3.97 Å, all of the Fe10–Fe3 pairs at 3.97 Å, all of the Fe6–Fe9 pairs at 3.98 Å and none of the Fe10–Fe7 pairs at 3.98 Å", "energy_meV_per_magnetic_atom": -194}, {"order": "spins opposed in all of the Fe5–Fe8 pairs at 3.89 Å, all of the Fe1–Fe8 pairs at 3.92 Å, all of the Fe4–Fe7 pairs at 3.92 Å, none of the Fe2–Fe5 pairs at 3.96 Å, all of the Fe3–Fe6 pairs at 3.97 Å, all of the Fe10–Fe3 pairs at 3.97 Å, all of the Fe6–Fe9 pairs at 3.98 Å and all of the Fe10–Fe7 pairs at 3.98 Å", "energy_meV_per_magnetic_atom": -193}, {"order": "parallel spins", "energy_meV_per_magnetic_atom": 0}]}, "structure": {"cell": {"a": 5.581, "b": 5.618, "c": 23.054, "alpha": 83.11, "beta": 89.95, "gamma": 60.25}, "sites": [["La", "1a", -0.005, 0.0124, 0], ["La", "1a", 0.3921, 0.2178, 0.1974], ["Bi", "1a", 0.1249, 0.759, 0.3022], ["Bi", "1a", 0.2207, 0.555, 0.6015], ["Bi", "1a", 0.3164, 0.3595, 0.9023], ["Bi", "1a", 0.5235, 0.9552, 0.5014], ["Bi", "1a", 0.6234, 0.7539, 0.8025], ["Bi", "1a", 0.7186, 0.5631, 0.103], ["Bi", "1a", 0.822, 0.3551, 0.401], ["Bi", "1a", 0.9228, 0.1555, 0.7014], ["Fe", "1a", 0.0378, 0.9291, 0.1471], ["Fe", "1a", 0.1339, 0.7336, 0.4463], ["Fe", "1a", 0.2323, 0.5342, 0.7465], ["Fe", "1a", 0.3264, 0.348, 0.0456], ["Fe", "1a", 0.4329, 0.1308, 0.3456], ["Fe", "1a", 0.5328, 0.9335, 0.6465], ["Fe", "1a", 0.635, 0.7318, 0.9475], ["Fe", "1a", 0.7267, 0.5525, 0.2464], ["Fe", "1a", 0.8323, 0.3336, 0.5462], ["Fe", "1a", 0.9318, 0.133, 0.846], ["O", "1a", 0.0149, 0.5396, 0.9809], ["O", "1a", 0.0325, 0.3952, 0.3081], ["O", "1a", 0.0698, 0.4011, 0.8091], ["O", "1a", 0.1006, 0.6617, 0.0929], ["O", "1a", 0.1235, 0.1652, 0.0819], ["O", "1a", 0.1273, 0.8818, 0.7893], ["O", "1a", 0.2099, 0.1753, 0.5816], ["O", "1a", 0.2252, 0.005, 0.9096], ["O", "1a", 0.2711, -0.0004, 0.4087], ["O", "1a", 0.2895, 0.2821, 0.6895], ["O", "1a", 0.3118, 0.7756, 0.6814], ["O", "1a", 0.3273, 0.482, 0.3891], ["O", "1a", 0.4195, 0.7478, 0.1797], ["O", "1a", 0.4289, 0.5998, 0.5088], ["O", "1a", 0.4918, 0.8772, 0.2897], ["O", "1a", 0.4863, 0.5787, 0.0076], ["O", "1a", 0.5116, 0.3759, 0.2802], ["O", "1a", 0.5327, 0.0741, 0.99], ["O", "1a", 0.6102, 0.3757, 0.7818], ["O", "1a", 0.6351, 0.1952, 0.1079], ["O", "1a", 0.6704, 0.1995, 0.6088], ["O", "1a", 0.6933, 0.4761, 0.8905], ["O", "1a", 0.7216, 0.9702, 0.8832], ["O", "1a", 0.7266, 0.6815, 0.5895], ["O", "1a", 0.81, 0.9768, 0.3813], ["O", "1a", 0.8263, 0.8005, 0.7094], ["O", "1a", 0.8907, 0.082, 0.4892], ["O", "1a", 0.8968, 0.7751, 0.2086], ["O", "1a", 0.9136, 0.5759, 0.4815], ["O", "1a", 0.929, 0.2787, 0.1891]], "relaxed_in": "r²SCAN+U (U = 2.5 eV on Fe)", "starting_structure": "a calculated one from the Materials Project"}, "ground_state": {"method": "r²SCAN+U", "program": "dft", "energy_above_hull_meV_per_atom": 9}, "notes_on_the_results": {"notes": ["By their coarse meshes of k-points, the list's energies can be several meV off.", "Its opposed Fe moments are equal, as in an antiferromagnet, and it counts as ferrimagnetic only because no symmetry relates their sites. Spins are opposed in all of the Fe5–Fe8 pairs at 3.87 Å and in all of the Fe4–Fe7 pairs at 3.90 Å. The pairs that O bridges at over 140° are Fe–O–Fe at 3.87 to 4.05 Å (152 to 159°), all opposed.", "This is the lowest state found from 72 collinear starts. The list's distances and energies, per Fe, are from rougher runs with fewer k-points, on the structure relaxed from parallel spins. With the two compared states relaxed and with the full k-points, this state lies 220 meV per Fe below parallel spins. The list leaves out further states, from −193 up."]}}